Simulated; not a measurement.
{"formula": "MgAlF5", "space_group": "P2_12_12_1", "property": "relaxed structure and formation energy", "method": {"name": "r²SCAN", "program": "dft", "known_error": "On oxides and halides in our tests, it missed measured formation enthalpies by 0.07 eV per atom and volumes by 1% on average. Its competing phases and elements may have used any of our builds. Put on one zero, their energies agreed within 0.13 meV per atom in nine of ten, but about one magnetic run in fifty ended in another state."}, "notes": ["A learned potential took the relaxation's first steps, and DFT finished it. No distortion of lower symmetry was looked for, except any that an order of spins or orbitals brings, so the crystal may be unstable against one.", "The hull is built from a list of measured and predicted phases of these elements, in the same method. Most of those were relaxed by a learned potential and then loosely by DFT, which in a few left the potential's cell as it was.", "A label such as F1 counts that element's sites, in the structure's order.", "The formation energy is relative to hcp Mg, fcc Al and F₂ molecules.", "The gap of a halide in r²SCAN is typically 25 to 35% too narrow, by our tests."], "structure": {"cell": {"a": 4.617, "b": 5.283, "c": 12.122}, "sites": [["Mg", "4a", 0.2298, 0.1564, 0.3848], ["Al", "4a", 0.2309, 0.8492, 0.6048], ["F", "4a", 0.0483, 0.8337, 0.4562], ["F", "4a", 0.0683, 0.5601, 0.6349], ["F", "4a", 0.0714, 0.5328, 0.8612], ["F", "4a", 0.1011, 0.1205, 0.2338], ["F", "4a", 0.102, 0.8644, 0.0487]], "relaxed_in": "r²SCAN", "before_relaxation": {"source": "a guess, made by putting other elements into another crystal's structure, and relaxing or resizing it with learned potentials", "space_group": "P2_12_12_1", "cell": {"a": 4.608, "b": 5.272, "c": 12.151}, "sites": [["Mg", "4a", 0.2304, 0.1564, 0.3841], ["Al", "4a", 0.2324, 0.8497, 0.6048], ["F", "4a", 0.0501, 0.8337, 0.4565], ["F", "4a", 0.0695, 0.5597, 0.6349], ["F", "4a", 0.0718, 0.5318, 0.8604], ["F", "4a", 0.0985, 0.1199, 0.2337], ["F", "4a", 0.1022, 0.8632, 0.0486]]}}, "values": {"formation_energy_eV_per_atom": -3.802, "energy_above_hull_meV_per_atom": 53, "cohesive_energy_eV_per_atom": 5.19, "band_gap_eV": 8.33, "gap_is_direct": true, "least_direct_gap_eV": 8.33, "density_g_per_cm3": 3.29, "volume_Å3_per_atom": 10.56, "magnetic_order": "none", "dimensions_of_bonding": 3, "is_polar": false, "nearest_neighbours_Å": {"Al–F": 1.74, "Mg–F": 1.9}, "neighbours": {"Mg": "6 F at 1.90 to 2.14 Å [MgF₆ octahedron, uneven bonds, angles 74 to 101°]", "Al": "6 F at 1.74 to 1.99 Å [AlF₆ octahedron, uneven bonds, angles 83 to 95°]", "F1": "2 Al at 1.90 and 1.99 Å and 1 Mg at 2.09 Å", "F2, F3 and F4": "1 Al at 1.74 to 1.75 Å and 1 Mg at 1.90 to 1.95 Å", "F5": "1 Al at 1.83 Å and 2 Mg at 2.05 and 2.14 Å"}, "shortest_distances_of_other_pairs_Å": {"Mg–Al": 3.12, "Al–Al": 3.59, "Mg–Mg": 3.76}, "lowest_mixture_of_other_formulas": [{"formula": "AlF3", "space_group": "R-3c", "share_of_atoms": 0.571, "formation_energy_eV_per_atom": -3.87, "structure_is_from": "the Materials Project"}, {"formula": "MgF2", "space_group": "P4_2/mnm", "share_of_atoms": 0.429, "formation_energy_eV_per_atom": -3.835, "structure_is_from": "the Materials Project"}], "energy_above_that_mixture_meV_per_atom": 53}, "notes_on_the_results": {"notes": ["Through its 6 F, Mg shares an edge with 1 Al, and corners with 2 Mg (Mg–F–Mg 128°) and 5 Al. Through its 6 F, Al shares an edge with 1 Mg, and corners with 5 Mg and 2 Al (Al–F–Al 134°).", "Another structure of this formula, one built by analogy in space group C2/c, lies 16 meV per atom below the crystal. That structure has a formation energy of −3.818 eV per atom and 11.0 Å³ per atom, and is listed with 14 atoms in its primitive cell. On its own mesh of k-points, that structure's gap is 8.1 eV in r²SCAN.", "The relaxed crystal is itself among the listed phases, one built by analogy with a form of BaAlF₅.", "No moments survive from a start with parallel spins.", "The band gap is direct, at Γ."]}, "run_times": {"relaxation_and_ground_state": ["The learned potential PET-MAD, first guess at the structure, which DFT may not use (28 atoms): 16 s on 4 vCPUs (AMD EPYC).", "r²SCAN single point (28 atoms, 32 k-points, spin-polarised): 22 s on 4 vCPUs (AMD EPYC).", "r²SCAN single point (28 atoms, 144 k-points): 17 s on 16 vCPUs (AMD EPYC).", "r²SCAN relaxation (28 atoms, 32 k-points, 5 steps): 10 s on 16 vCPUs (AMD EPYC).", "r²SCAN single point with band energies (28 atoms, 32 k-points, bands at 66 k-points): 14 s on 16 vCPUs (AMD EPYC).", "r²SCAN single point with band energies (28 atoms, 32 k-points, bands at 4 k-points): 13 s on 4 vCPUs (AMD EPYC).", "Together these used 14 vCPU-minutes."]}}